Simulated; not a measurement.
{"formula": "CuMnS4", "space_group": "P2_1/c", "property": "relaxed structure and formation energy", "method": {"name": "r²SCAN", "program": "dft", "known_error": "On magnetic metals in our tests, it missed measured formation enthalpies by 0.08 eV per atom and volumes by 2% on average. Its competing phases and elements may have used any of our builds. Put on one zero, their energies agreed within 0.13 meV per atom in nine of ten, but about one magnetic run in fifty ended in another state."}, "notes": ["The hull is built from a list of measured and predicted phases of these elements, in the same method. Most of those were relaxed by a learned potential and then loosely by DFT, which in a few left the potential's cell as it was.", "In our tests the cohesive energies of 22 transition metals missed by 0.4 eV per atom on average, and a compound carries its elements' errors in proportion.", "The states at the Fermi level are averaged over about 0.1 eV.", "A label such as S1 counts that element's sites, in the structure's order.", "The formation energy is relative to fcc Cu, antiferromagnetic δ-Mn (lower in r²SCAN than its usual form) and orthorhombic S₈.", "Our list of phases has no other structure of this formula, so none was compared.", "Without a U, r²SCAN can turn an insulating sulfide or selenide with moments into a metal, as r²SCAN did GaV₄S₈ in our tests, though most such metals had no gap in HSE06 either.", "r²SCAN can give a metal moments that are too large, or that the real one lacks, and can choose the wrong order."], "structure": {"cell": {"a": 5.876, "b": 5.91, "c": 5.925, "beta": 90.3}, "sites": [["Cu", "2a", 0, 0, 0], ["Mn", "2d", 0.5, 0, 0.5], ["S", "4e", 0.0968, 0.1025, 0.3985], ["S", "4e", 0.3929, 0.5981, 0.4025]], "relaxed_in": "r²SCAN", "before_relaxation": {"source": "a guess, made by putting other elements into another crystal's structure, and relaxing or resizing it with learned potentials", "space_group": "P2_1/c", "cell": {"a": 5.891, "b": 5.915, "c": 5.89, "beta": 90.54}, "sites": [["Cu", "2a", 0, 0, 0], ["Mn", "2d", 0.5, 0, 0.5], ["S", "4e", 0.0955, 0.1019, 0.3988], ["S", "4e", 0.3938, 0.5975, 0.4022]]}}, "values": {"formation_energy_eV_per_atom": -0.45, "energy_above_hull_meV_per_atom": 59, "cohesive_energy_eV_per_atom": 3.61, "band_gap_eV": 0.0, "states_at_fermi_level_per_eV_per_atom": 0.29, "unenhanced_sommerfeld_coefficient_mJ_per_K2_per_mol_of_atoms": 0.69, "density_g_per_cm3": 3.98, "volume_Å3_per_atom": 17.15, "magnetic_order": "ferromagnetic", "kind_of_order_is_decided_in_this_method": true, "net_moment_μB_per_formula_unit": 4.14, "dimensions_of_bonding": 3, "is_polar": false, "nearest_neighbours_Å": {"S–S": 2.05, "Cu–S": 2.45, "Mn–S": 2.52}, "neighbours": {"Cu": "6 S (2 at 2.45, 2 at 2.49 and 2 at 2.50 Å) [CuS₆ octahedron, angles 86 to 94°]", "Mn": "6 S (4 at 2.52 and 2 at 2.54 Å) [MnS₆ octahedron, angles 86 to 94°]", "S1": "1 S at 2.05 Å, 2 Cu at 2.49 and 2.50 Å and 1 Mn at 2.52 Å", "S2": "1 S at 2.06 Å, 1 Cu at 2.45 Å and 2 Mn at 2.52 and 2.54 Å"}, "lowest_mixture_of_other_formulas": [{"formula": "CuMn2S4", "space_group": "Fd-3m", "share_of_atoms": 0.583, "formation_energy_eV_per_atom": -0.788, "structure_is_by_analogy": true}, {"formula": "S", "share_of_atoms": 0.25}, {"formula": "CuS", "space_group": "R-3m", "share_of_atoms": 0.167, "formation_energy_eV_per_atom": -0.293, "structure_is_from": "our own calculations"}], "energy_above_that_mixture_meV_per_atom": 59}, "notes_on_the_results": {"notes": ["DFT reaches this structure both by itself and after a learned potential has taken the relaxation's first steps. No distortion of lower symmetry was looked for, except any that an order of spins or orbitals brings, so the crystal may be unstable against one.", "Through its 6 S, Cu shares corners with 4 Cu (Cu–S–Cu 114°) and 8 Mn. Through its 6 S, Mn shares corners with 8 Cu and 4 Mn (Mn–S–Mn 112°).", "The CuS in the mixture lies 8 meV per atom below a measured form, which is in space group P6_3/mmc (COD 9009723).", "The relaxed crystal is itself among the listed phases, one built by analogy with a form of CuMnSe₄.", "Its electrons could fill whole bands, but these overlap the next by at least 1.41 eV."]}, "run_times": {"relaxation_and_ground_state": ["The learned potential PET-OMat, first guess at the structure, which DFT may not use (12 atoms): 8 s on 4 vCPUs (AMD EPYC).", "r²SCAN single point, 3 runs (12 atoms): from 15 s (48 k-points, spin-polarised) to 18 s (250 k-points, light settings) on 4 vCPUs (AMD EPYC), summing to 51 s.", "r²SCAN single point, 48 runs (spin-polarised): from 10 s (12 atoms, 240 k-points, light settings) to 3.7 min (48 atoms, 144 k-points) on 16 vCPUs, summing to 23 min.", "r²SCAN relaxation, 8 runs (spin-polarised): from 11 s (12 atoms, 90 k-points, 3 steps) to 2.5 min (48 atoms, 60 k-points, 5 steps) on 16 vCPUs (AMD EPYC), summing to 5.6 min.", "r²SCAN single point with band energies (12 atoms, 420 k-points, bands at 320 k-points, spin-polarised): 69 s on 16 vCPUs (Intel Xeon).", "Together these used 8.0 vCPU-hours."]}}